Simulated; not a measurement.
{"formula": "SrAu2SnGe", "space_group": "P4/nmm", "property": "optical response and colour of a metal", "method": {"name": "r²SCAN", "program": "dft", "known_error": "In our tests on 21 metals, its reflectance near 633 nm missed the measured one by 4 percentage points in the median, but by 19 to 28 in copper, TiN and AuAl₂, and in an earlier test by 38 in VN."}, "notes": ["The spectrum is that of independent particles, without local fields or spin–orbit coupling. The free electrons' damping isn't calculated, but taken as 0.1 eV. The transitions between bands are smeared by 0.1 eV, and their lifetimes, which would smooth peaks and dips, are left out.", "A reflectance is a flat surface's at normal incidence, and the colour is that of its mirror reflection in daylight. They and ε are means over polarisations. The film is free-standing and has that mean ε, and the sunlight is AM1.5G. The sphere is far smaller than the wavelength, and a value for a range is a mean over photon energy. The dip is the lowest clear local minimum from 390 to 750 nm, and its place is only rough.", "r²SCAN puts the filled d bands of Au too high, so any transitions from them begin too low, in a true metal by some tenths of an eV.", "The lowest plasmon is taken as the first energy at which ε₁ rises through zero with an ε₂ under 2, or under 5 if that zero is sharp. The strongest peak of energy loss can lie far higher. Over 8 eV ε₁ often grazes zero, so the plasmon can be many eV wide, and another zero could have counted. Its energy hasn't been tested against measurement."], "values": {"unscreened_plasma_energy_of_free_electrons_eV": 5.38, "least_unscreened_plasma_energy_over_polarisations_eV": 5.1, "polarisation_of_plasmon_and_onset": "none, as they are those of the mean ε", "lowest_plasmon_eV": 12.42, "interband_onset_eV": null, "reflectance_percent": {"450 nm": 48, "550 nm": 45, "633 nm": 48, "650 nm": 50}, "permittivity_at_633_nm": {"ε1": -2.0, "ε2": 12}, "dip_in_reflectance": {"wavelength_nm": 580, "reflectance_percent": 43}, "interband_ε2": {"0.5 eV": 58, "0.75 eV": 26, "1 eV": 14, "1.25 eV": 21, "1.5 eV": 15, "2 eV": 11, "3 eV": 13, "5 eV": 6.0}, "plasmonic_quality_−ε1/ε2_at_633_nm": 0.18, "colour_CIELAB": {"L*": 73, "a*": 0, "b*": -3, "C*": 3}, "sunlight_absorbed_by_an_opaque_piece_percent": 39, "daylight_through_a_10_nm_film_percent": 34, "width_of_hyperbolic_range_eV": 0.0, "absorption_of_a_small_sphere_in_water_um2_per_um3": {"400 to 700 nm": 19, "700 to 1350 nm": 7.2}, "mean_interband_ε2_from_800_to_2500_nm": 23}, "structure": {"origin_choice": 2, "cell": {"a": 4.569, "c": 11.101}, "sites": [["Sr", "2c", 0.25, 0.25, 0.2305], ["Au", "2a", 0.75, 0.25, 0], ["Au", "2c", 0.25, 0.25, 0.6528], ["Sn", "2b", 0.75, 0.25, 0.5], ["Ge", "2c", 0.25, 0.25, 0.8793]], "relaxed_in": "r²SCAN", "starting_structure": "a calculated one from the Open Quantum Materials Database"}, "ground_state": {"method": "r²SCAN", "program": "dft", "energy_above_hull_meV_per_atom": 0, "magnetic_order": "none"}, "notes_on_the_results": {"notes": ["The free electrons' plasma energy is 5.38 eV (5.5 across c and 5.1 along c). The mean ε₁ first rises through zero at 2.13 eV, but with an ε₂ of 12 that is too damped to count as a plasmon. The lowest zero that is sharp, or has little loss, is the plasmon at 12.42 eV.", "Up to 8 eV, the mean ε₂ of the transitions between bands has a local peak of 24 at 1.3 eV. It is already over 1 at 0.3 eV, the lowest energy that is looked at, so no onset is given. A clear window, in which it stays under 1 just above the plasmon, is looked for only where the plasmon lies under 5 eV.", "At 633 nm, depending on the polarisation, it reflects 51% across c and 43% along c, a contrast of 8 points.", "Between 0.5 and 5 eV, a small sphere of it in water absorbs with its most prominent peak at 1.97 eV, where its cross-section for each volume is 20 μm² per μm³ and ε is −1.8 + 6.4i. By 5 eV that cross-section has risen further, to 77. The sphere's plasmon needs ε₁ near −3.5 and a small ε₂.", "From 2.06 eV to 3.03 eV, ε₁ is negative for one polarisation and positive for another, and that is the widest of several such stretches. But to count as hyperbolic it has to be larger in size than ε₂ in both, and no such range is 0.05 eV wide. Within that stretch it comes nearest at 2.48 eV, where ε is −3.5 + 14i across c and 5.7 + 12i along c."]}, "run_times": {"this_property": ["r²SCAN single point with independent-particle optics (10 atoms, 256 k-points, 128-point k-mesh for the optics, 154 bands, k·p interpolation between the k-points): 1.9 min on 4 vCPUs (AMD EPYC)."]}}